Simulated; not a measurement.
{"formula": "MgFeNi2C", "space_group": "P4/mmm", "property": "magnetic ground state among collinear orders", "method": {"name": "r²SCAN", "program": "dft", "known_error": "On metals of V to Ni other than oxides and halides in our tests, it told rightly whether a magnet has a net moment or is an antiferromagnet in 82 of 96, made strong magnets' net moments 14% too large on average, and gave moments to 13 of 22 that have no magnetic order. Its competing phases and elements may have used any of our builds. Put on one zero, their energies agreed within 0.13 meV per atom in nine of ten, but about one magnetic run in fifty ended in another state."}, "notes": ["The moments are spins alone, and a site's is that within a sphere whose radius is about 0.4 of its atom's shortest bond.", "r²SCAN puts the magnetic metals Cr, Fe and Co too low in energy beside many of their compounds, so one that has been made can seem unstable, most of all where that element is among its competing phases.", "Plain r²SCAN's moments in the antiferromagnetic metals that we tested were about right where the measured ones are large, but 1 to 2 μB too high where those are about 2 μB or less. Plain r²SCAN also gives moments, small or large, to many metals that have no magnetic order."], "caution": "Some of these results are doubtful; see the notes after them.", "structure": {"cell": {"a": 3.819, "c": 3.799}, "sites": [["Mg", "1a", 0, 0, 0], ["Fe", "1c", 0.5, 0.5, 0], ["Ni", "2e", 0, 0.5, 0.5], ["C", "1d", 0.5, 0.5, 0.5]], "relaxed_in": "r²SCAN", "starting_structure": "a calculated one from the Alexandria database"}, "values": {"magnetic_order": "antiferromagnetic", "kind_of_order_is_decided_in_this_method": true, "net_moment_μB_per_formula_unit": 0.0, "site_moments_μB": {"Fe": [1.94, -1.94], "C": [0.04, -0.04]}, "list_of_orders": [{"order": "the ground state's order (spins opposed in none of the bridged Fe–Fe pairs at 3.82 Å and all of the other Fe–Fe pairs at 3.82 Å)", "energy_meV_per_magnetic_atom": -128}, {"order": "spins opposed in all of the bridged Fe–Fe pairs at 3.82 Å and half of the other Fe–Fe pairs at 3.82 Å", "energy_meV_per_magnetic_atom": -64}, {"order": "spins opposed in all of the bridged Fe–Fe pairs at 3.82 Å and all of the other Fe–Fe pairs at 3.82 Å", "energy_meV_per_magnetic_atom": -41}, {"order": "parallel spins", "energy_meV_per_magnetic_atom": 0}]}, "ground_state": {"method": "r²SCAN", "program": "dft", "energy_above_hull_meV_per_atom": 85}, "notes_on_the_results": {"notes": ["By their coarse meshes of k-points, the list's energies can be several meV off.", "Spins are parallel out to 3.80 Å, and opposed in all of the Fe–Fe pairs at 3.82 Å and in 2/3 at 5.39 Å. The spins form alternating (110) layers, 2.7 Å apart.", "This is the lowest state found from 11 collinear starts. The list's distances and energies, per Fe, are from rougher runs with fewer k-points, on the structure relaxed from parallel spins. With the two compared states relaxed and with the full k-points, this state lies 135 meV per Fe below parallel spins. The list leaves out further states, from −18.3 up."]}}